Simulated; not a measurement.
{"material": "amorphous SiO₂/largely crystalline HfO₂ with an oxide layer of C, at 10.9×10¹⁴ cations/cm²", "family": "thinner and thicker dipole layers between amorphous silica and largely crystalline hafnia", "design": {"dopant": "C", "codopant": null, "share": 50, "cations": 12}, "added_cations_1e14_per_cm2": {"C": 10.88}, "method": "Learned potentials made this structure. NEP89 quenched the two films, and PET-MAD relaxed them, and then, with every mass set to 25 u, melted the middle of the stack at 5000 K, held it at 3200 K for 4.5 ps, cooled it to 1400 K in 9 ps and then to 100 K, and relaxed it. r²SCAN at 500 eV (PAW, Γ point, dipole correction) then relaxed it for up to 12 steps, towards 0.12 eV/Å. Atoms tagged 0 stayed where the potentials put them, and those tagged 2 moved as one body. The undoped stacks' and crystalline oxides' values were calculated beforehand in the DFT code, with the same PAW files. A threshold shift is the vacuum step of a blank, which is the same stack with a layer of HfO₂, less this stack's. In trials with C alone, at eight cations a cell, no chain of bonds joined the silica to the hafnia in 12 of 16 cells. The shift of such a cell is that of two separate faces with the oxide between them, and not of a bonded gate stack. About half of the carbon was free CO₂. The blank's layer has as many cations as this one. What HSE06 adds to the blank is taken from a blank with eight. No cell was tested for whether bonds still join the silica to the hafnia.", "check_against_measurements": "At this dose the method failed its check. With La, Al and Y, mean shifts from the blank were 0.37 V off, where predicting no shift gives 0.29, though the three came out in the measured order. From the stack with no layer, which wasn't the check's zero, they were 0.20 V off. The measured values were interpolated or scaled from other doses, and the other elements and quantities are unchecked at this one. No measured shift was compared for C.", "limits": "There is no silicon channel, gate metal or fixed charge, and the layer was put at the interface by hand. The potentials have no explicit long-range electrostatics. PET-MAD's energies favour large dipoles more than r²SCAN's do, so it probably exaggerates differences between layers. The slab's free faces can set its gap. The melt's height is fixed by an assumed volume for each oxide, which the added thickness mostly repeats.", "note": "This is one small glass. Its step scatters from glass to glass by 0.6 to 1.2 V, depending on the layer, so only the mean of many is a prediction. A state's shares are as the DFT code divides it among the atoms, and another division would give other shares.", "zero_of_the_shifts": "The blank only adds HfO₂ to HfO₂, which should shift nothing, yet its vacuum step lies 0.41 ± 0.05 V from that of the stack with no layer, for an unknown cause. So the zero of these shifts is unsure by about that much, and those from the blank were mostly more negative than the measured ones.", "left_out_of_the_mean_because": "the gap was under 0.2 eV", "r2SCAN": {"vacuum_step_hafnia_less_silica_eV": -1.085, "slab_gap_eV": 0.044, "highest_filled_state_shares": {"O": 0.94, "Si": 0.0, "Hf": 0.03, "C": 0.03}, "lowest_empty_state_shares": {"O": 0.96, "Si": 0.0, "Hf": 0.04, "C": 0.0}, "threshold_shift_V": -0.86, "largest_force_left_eV_per_angstrom": 1.464, "dopants": {"C": {"effective_coordination_number": 1.99, "oxygen_bond_angstrom": 1.172, "share_of_its_oxygens_on_Si": 0.0, "share_of_its_oxygens_on_Hf": 0.12}}, "Si_O_Si_bridges": 48, "oxygens_on_one_Si": 0, "O_O_bonds": 0}, "structure_from_the_learned_potentials": {"cell_angstrom": [10.5, 10.5, 32.0], "elements": "O O O O O Si Si O O O O O O O Si O O Si O O O Si Si Si Si O O Si O O O Si O Si O O O O O O O Si O O O Si O Si O O Si Si O O Si O Si O O Si Si O O O Si O Si O O Si O Si Hf Hf Hf Hf Hf O O O O Hf O O Hf O Hf Hf Hf O O O O Hf O Hf O O O O O O O O O O O O O O O Hf Hf O Hf O Hf O O O Hf O Hf O O O O Hf O Hf O Hf Hf Hf O O O O O O O O O Hf O O C C O O O O O O C O O C C C C O O O O O O O O O O C C C O O C C O O", "tags": "111011110011111000011110100010110000011011011000010000010010110001100001212121212122212122111222111222212211211212212212111122111111212212212211111111111111111111111111111111111111", "positions_angstrom": [[2.915, 8.606, 12.518], [2.342, 7.499, 10.225], [2.174, 4.601, 9.944], [6.349, 4.383, 5.676], [7.073, 8.94, 9.275], [3.112, 7.242, 11.628], [1.861, 4.504, 11.534], [4.706, 7.143, 11.357], [3.03, 7.819, 6.028], [0.044, 4.913, 8.407], [10.347, 0.287, 9.864], [8.044, 3.495, 12.017], [8.605, 9.873, 11.56], [6.137, 5.056, 11.413], [2.43, 10.056, 11.917], [4.617, 9.996, 6.197], [5.6, 1.878, 5.682], [1.66, 4.864, 8.463], [2.139, 3.711, 7.431], [2.402, 5.895, 12.217], [7.382, 7.485, 11.385], [6.54, 3.5, 11.395], [2.457, 8.818, 9.3], [7.954, 4.515, 5.94], [6.125, 6.55, 10.854], [3.749, 8.804, 8.377], [10.024, 2.492, 7.362], [2.183, 3.877, 5.81], [6.523, 2.909, 9.869], [4.959, 3.397, 7.756], [0.831, 10.145, 12.238], [9.523, 3.2, 11.402], [3.728, 3.622, 5.38], [8.817, 10.15, 6.076], [9.662, 0.844, 5.345], [1.021, 2.878, 5.214], [1.15, 9.013, 8.375], [5.392, 2.653, 12.198], [6.284, 6.498, 9.229], [2.187, 6.271, 7.868], [0.258, 4.221, 11.765], [3.912, 2.189, 11.658], [5.723, 0.973, 8.155], [9.51, 8.336, 9.748], [2.613, 10.06, 10.308], [6.803, 7.678, 8.227], [1.872, 5.429, 5.401], [10.202, 9.527, 8.859], [5.679, 7.827, 7.058], [3.38, 0.803, 12.354], [5.149, 3.364, 6.128], [10.038, 2.383, 5.734], [9.385, 9.998, 7.578], [8.171, 4.303, 7.556], [5.798, 0.552, 6.573], [4.085, 2.087, 10.018], [9.48, 3.697, 8.304], [8.848, 3.365, 5.194], [9.889, 1.744, 11.972], [4.233, 8.568, 6.863], [8.115, 8.677, 10.543], [9.297, 3.159, 9.798], [7.244, 10.468, 6.193], [8.555, 5.945, 5.424], [9.135, 7.288, 6.143], [2.769, 3.275, 12.041], [5.302, 2.334, 8.955], [8.223, 7.359, 7.502], [0.26, 7.228, 6.321], [1.817, 6.752, 6.356], [8.934, 8.699, 5.342], [10.026, 0.237, 11.461], [0.961, 1.409, 26.37], [5.017, 4.815, 22.621], [3.555, 3.16, 25.285], [10.245, 0.071, 19.647], [8.804, 6.66, 25.261], [6.141, 8.115, 18.078], [2.439, 4.908, 24.989], [9.094, 6.846, 22.973], [7.684, 4.91, 24.977], [2.598, 6.652, 21.474], [4.926, 3.164, 26.758], [7.368, 10.154, 26.795], [6.22, 1.408, 26.381], [8.963, 3.027, 23.114], [3.556, 6.661, 25.282], [7.731, 3.192, 21.484], [8.802, 10.159, 25.26], [2.112, 3.157, 26.806], [6.897, 8.306, 21.186], [2.899, 6.993, 18.894], [9.034, 4.873, 21.194], [6.221, 4.909, 26.378], [10.17, 3.159, 26.736], [0.965, 4.907, 26.372], [1.144, 6.709, 23.027], [1.197, 5.372, 20.895], [8.597, 8.384, 15.202], [4.965, 1.416, 24.799], [4.966, 8.41, 24.798], [7.369, 6.66, 26.792], [2.111, 6.66, 26.798], [1.04, 3.18, 22.641], [7.685, 8.409, 24.974], [10.212, 1.413, 24.78], [9.437, 0.743, 17.889], [6.683, 2.77, 15.438], [10.213, 8.413, 24.782], [3.124, 4.681, 16.921], [3.966, 1.155, 21.132], [6.222, 8.407, 26.376], [7.679, 6.476, 21.581], [7.369, 3.161, 26.794], [0.964, 8.41, 26.369], [4.014, 8.413, 21.15], [3.554, 10.163, 25.281], [4.925, 10.163, 26.753], [9.304, 10.455, 14.445], [2.11, 10.16, 26.802], [7.781, 10.156, 21.478], [1.494, 8.355, 21.136], [5.142, 1.432, 22.647], [6.305, 10.124, 22.898], [10.171, 6.661, 26.736], [4.925, 6.661, 26.758], [3.892, 3.14, 23.214], [5.268, 8.37, 22.701], [3.81, 10.087, 23.203], [2.78, 10.083, 21.327], [5.088, 10.016, 18.882], [0.132, 4.967, 22.472], [8.802, 3.16, 25.262], [0.014, 1.574, 22.753], [2.437, 1.412, 24.986], [10.213, 4.908, 24.784], [6.331, 3.169, 22.89], [2.44, 8.413, 24.988], [4.963, 4.914, 24.799], [9.544, 9.057, 20.9], [10.169, 10.165, 26.735], [7.684, 1.409, 24.983], [9.039, 10.164, 23.136], [0.098, 8.5, 22.607], [2.973, 6.992, 15.048], [6.563, 4.854, 21.104], [5.777, 7.765, 14.704], [8.949, 9.426, 14.832], [1.641, 0.189, 19.756], [8.993, 2.691, 15.273], [5.5, 8.86, 14.966], [1.154, 8.423, 14.959], [0.418, 4.968, 18.126], [3.805, 6.683, 23.191], [2.846, 7.898, 18.173], [7.327, 0.421, 17.175], [3.933, 5.219, 21.071], [5.654, 9.092, 18.475], [7.837, 2.709, 15.368], [10.279, 8.537, 18.25], [0.609, 3.972, 18.684], [0.075, 5.532, 15.051], [6.782, 1.401, 21.195], [0.768, 2.932, 19.168], [8.548, 5.449, 16.17], [2.77, 8.798, 17.453], [9.441, 1.377, 20.996], [1.145, 10.384, 22.619], [8.003, 10.234, 19.219], [3.552, 3.525, 14.959], [4.854, 2.595, 18.246], [8.173, 0.328, 18.036], [5.914, 2.802, 18.633], [9.562, 5.487, 15.616], [6.043, 6.672, 14.425], [6.314, 6.551, 22.997], [2.063, 7.708, 14.995], [3.346, 4.104, 15.942], [6.994, 3.041, 19.018], [10.13, 7.594, 17.673]]}, "structure_after_r2SCAN": {"cell_angstrom": [10.5, 10.5, 32.0], "elements": "O O O O O Si Si O O O O O O O Si O O Si O O O Si Si Si Si O O Si O O O Si O Si O O O O O O O Si O O O Si O Si O O Si Si O O Si O Si O O Si Si O O O Si O Si O O Si O Si Hf Hf Hf Hf Hf O O O O Hf O O Hf O Hf Hf Hf O O O O Hf O Hf O O O O O O O O O O O O O O O Hf Hf O Hf O Hf O O O Hf O Hf O O O O Hf O Hf O Hf Hf Hf O O O O O O O O O Hf O O C C O O O O O O C O O C C C C O O O O O O O O O O C C C O O C C O O", "tags": "111011110011111000011110100010110000011011011000010000010010110001100001212121212122212122111222111222212211211212212212111122111111212212212211111111111111111111111111111111111111", "positions_angstrom": [[2.878, 8.604, 12.531], [2.338, 7.502, 10.226], [2.174, 4.592, 9.943], [6.349, 4.383, 5.676], [7.074, 8.94, 9.274], [3.095, 7.244, 11.634], [1.859, 4.497, 11.53], [4.692, 7.162, 11.372], [3.03, 7.819, 6.028], [0.044, 4.913, 8.407], [10.343, 0.288, 9.863], [8.032, 3.527, 12.006], [8.602, 9.864, 11.563], [6.104, 5.065, 11.411], [2.415, 10.059, 11.924], [4.617, 9.996, 6.197], [5.6, 1.878, 5.682], [1.66, 4.864, 8.463], [2.139, 3.711, 7.431], [2.388, 5.891, 12.211], [7.37, 7.48, 11.378], [6.524, 3.512, 11.389], [2.455, 8.818, 9.299], [7.954, 4.515, 5.94], [6.103, 6.56, 10.852], [3.749, 8.804, 8.377], [10.024, 2.492, 7.362], [2.183, 3.877, 5.81], [6.512, 2.916, 9.868], [4.959, 3.397, 7.756], [0.816, 10.169, 12.249], [9.509, 3.204, 11.398], [3.728, 3.622, 5.38], [8.817, 10.15, 6.076], [9.662, 0.844, 5.345], [1.021, 2.878, 5.214], [1.15, 9.013, 8.375], [5.387, 2.653, 12.196], [6.262, 6.507, 9.229], [2.187, 6.271, 7.868], [0.259, 4.203, 11.768], [3.91, 2.185, 11.655], [5.723, 0.973, 8.155], [9.511, 8.335, 9.752], [2.596, 10.054, 10.317], [6.803, 7.678, 8.227], [1.872, 5.429, 5.401], [10.202, 9.527, 8.859], [5.679, 7.827, 7.058], [3.381, 0.799, 12.352], [5.149, 3.364, 6.128], [10.038, 2.383, 5.734], [9.385, 9.998, 7.578], [8.171, 4.303, 7.556], [5.798, 0.552, 6.573], [4.08, 2.081, 10.018], [9.48, 3.697, 8.304], [8.848, 3.365, 5.194], [9.836, 1.739, 11.974], [4.233, 8.568, 6.863], [8.112, 8.671, 10.54], [9.295, 3.154, 9.796], [7.244, 10.468, 6.193], [8.555, 5.945, 5.424], [9.135, 7.288, 6.143], [2.771, 3.272, 12.045], [5.296, 2.334, 8.952], [8.223, 7.359, 7.502], [0.26, 7.228, 6.321], [1.817, 6.752, 6.356], [8.934, 8.699, 5.342], [10.01, 0.238, 11.453], [1.921, 1.704, 27.057], [6.031, 5.112, 23.338], [4.516, 3.455, 25.972], [11.205, 0.229, 20.302], [9.764, 6.954, 25.948], [6.899, 8.596, 18.418], [3.399, 5.203, 25.676], [10.039, 7.163, 23.698], [8.644, 5.205, 25.664], [3.553, 6.952, 22.194], [5.886, 3.459, 27.445], [8.328, 10.449, 27.482], [7.18, 1.703, 27.068], [9.989, 3.363, 23.764], [4.516, 6.956, 25.969], [8.715, 3.497, 22.172], [9.762, 10.454, 25.948], [3.073, 3.452, 27.493], [7.831, 8.61, 21.888], [3.783, 6.965, 19.688], [10.044, 5.207, 21.913], [7.181, 5.204, 27.065], [11.131, 3.454, 27.424], [1.925, 5.202, 27.059], [2.081, 6.946, 23.68], [2.291, 5.437, 21.666], [8.681, 8.618, 15.883], [5.926, 1.711, 25.486], [5.926, 8.705, 25.485], [8.33, 6.954, 27.48], [3.071, 6.955, 27.485], [2.043, 3.406, 23.402], [8.645, 8.704, 25.661], [11.173, 1.708, 25.467], [10.323, 0.982, 18.592], [6.999, 2.63, 15.135], [11.174, 8.708, 25.469], [4.047, 5.179, 17.153], [4.941, 1.408, 21.777], [7.182, 8.702, 27.064], [8.668, 6.816, 22.293], [8.329, 3.456, 27.482], [1.925, 8.705, 27.056], [4.968, 8.645, 21.816], [4.514, 10.458, 25.968], [5.885, 10.458, 27.44], [9.054, 10.594, 14.71], [3.07, 10.455, 27.489], [8.737, 10.458, 22.14], [2.425, 8.584, 21.801], [6.107, 1.689, 23.297], [7.285, 10.436, 23.574], [11.132, 6.956, 27.423], [5.885, 6.956, 27.445], [4.874, 3.436, 23.848], [6.225, 8.681, 23.39], [4.785, 10.36, 23.84], [3.752, 10.335, 21.932], [5.563, 10.267, 19.325], [1.077, 5.154, 23.28], [9.762, 3.455, 25.949], [0.976, 1.773, 23.438], [3.398, 1.707, 25.674], [11.173, 5.203, 25.471], [7.314, 3.47, 23.603], [3.4, 8.708, 25.675], [5.924, 5.209, 25.486], [10.47, 9.267, 21.594], [11.129, 10.46, 27.422], [8.644, 1.704, 25.67], [10.029, 10.465, 23.809], [1.04, 8.771, 23.305], [2.849, 7.004, 15.051], [7.534, 5.168, 21.783], [5.791, 7.706, 14.921], [8.869, 9.61, 15.3], [2.584, 0.388, 20.358], [9.281, 3.084, 15.113], [5.519, 8.801, 15.191], [1.441, 8.858, 15.36], [1.18, 5.261, 18.789], [4.776, 6.959, 23.851], [3.674, 7.607, 18.721], [8.091, 1.1, 18.136], [4.847, 5.384, 21.761], [6.252, 9.45, 18.87], [8.14, 2.844, 15.126], [11.064, 8.769, 18.788], [1.401, 4.239, 19.297], [0.012, 5.986, 15.668], [7.758, 1.732, 21.861], [1.602, 3.202, 19.771], [8.742, 5.438, 17.082], [3.568, 8.248, 17.759], [10.43, 1.566, 21.666], [2.129, 10.642, 23.254], [8.9, 10.471, 19.922], [3.972, 3.976, 15.161], [6.563, 3.605, 18.568], [9.039, 0.717, 18.822], [7.555, 3.536, 19.156], [9.628, 5.709, 16.373], [6.066, 6.61, 14.647], [7.281, 6.853, 23.681], [2.144, 7.931, 15.199], [4.012, 4.579, 16.151], [8.576, 3.503, 19.763], [10.793, 7.902, 18.129]]}, "run_times": ["melt and quench of 2 cells with the learned potential PET-MAD, 64 runs (180 atoms): 2,877 to 6,051 s each on 4 vCPUs (AMD EPYC, Intel Xeon).", "r²SCAN relaxation, 117 runs (180 atoms): 285 to 1,718 s each on 16 vCPUs (AMD EPYC, Intel Xeon).", "HSE06 single point, 3 runs (180 atoms): 545 to 676 s each on 16 vCPUs (AMD EPYC).", "r²SCAN relaxation, 4 runs (180 atoms): 902 to 1,943 s each on 16 vCPUs (AMD EPYC, Intel Xeon)."]}